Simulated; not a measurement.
{"formula": "Ba8AgAu2", "space_group": "C2/m", "property": "Mössbauer parameters", "of": {"nucleus": "197Au"}, "method": {"name": "r²SCAN", "program": "dft", "known_error": "Those of linear gold(I) were 11 to 38% too small, and those of square-planar gold(III) up to 1.9 mm/s off, most of all where the measured one is near zero. These runs use the DFT code's usual PAW data, as the ground state did."}, "notes": ["The hyperfine field rests on the calculated magnetic order, leaves out its orbital and dipolar parts, which can be as large, and isn't given as a value. It has hardly been tested at this nucleus, and may be several times off.", "Spin–orbit coupling is left out, which can move the gradients at and beside Au. In our tests it moved some heavy elements' by next to nothing, and Bi's in Bi₂Se₃ by over half.", "The gradients are those of the magnetic state, whose order, uneven filling of the orbitals or slight distortion can give a site a gradient or an asymmetry that the structure's symmetry forbids.", "A range runs over a site's atoms, which the magnetic state makes differ.", "The line was fitted to shifts from −1.47 to +2.45 mm/s, so one outside that range may be further off.", "The remaining notes are on the crystal's structure and ground state.", "r²SCAN can give a metal moments that are too large, or that the real one lacks, and can choose the wrong order."], "caution": "The crystal's structure or ground state is in some doubt; see the notes after the results.", "values": {"sites": {"Au": {"isomer_shift_mm_per_s": null, "quadrupole_splitting_mm_per_s": {"from": 0.56, "to": 0.77}, "Vzz_1e21_V_per_m2": {"from": 5.27, "to": 7.24}, "asymmetry": {"from": 0.04, "to": 0.06}, "Vzz_axis": "towards a neighbouring Ba", "contact_hyperfine_field_T": null}}}, "structure": {"cell": {"a": 21.988, "b": 5.62, "c": 8.048, "beta": 99.57}, "sites": [["Ba", "4i", 0.0855, 0, 0.4102], ["Ba", "4i", 0.1698, 0, 0.9636], ["Ba", "4i", 0.285, 0, 0.6525], ["Ba", "4i", 0.45, 0, 0.1964], ["Ag", "2a", 0, 0, 0], ["Au", "4i", 0.2976, 0, 0.2531]], "relaxed_in": "r²SCAN", "starting_structure": "a calculated one from the Alexandria database"}, "ground_state": {"method": "r²SCAN", "program": "dft", "energy_above_hull_meV_per_atom": null, "magnetic_order": "ferromagnetic", "kind_of_order_is_decided_in_this_method": false}, "notes_on_the_results": {"notes": ["The parameters are for atoms at rest. Velocities are for the γ ray of 77.3 keV. The splitting has the sign of eQVzz, for the ground level's tabulated quadrupole moment Q of +547 mb (Stone, IAEA, INDC(NDS)-0833, 2021).", "At Au the isomer shift comes out as +6.48 to +6.63 mm/s.", "At Au the calculation gives a contact hyperfine field of −38.2 to +40.2 T, counted as positive along the crystal's net spin moment.", "The isomer shift is against a source in Pt, from the density at the nucleus by a straight line that is fitted to the measured shifts of 12 sites. It misses those by nearly a fifth of their range, so the shift isn't given as a value.", "The remaining notes are on the crystal's structure and ground state.", "In its magnetic order, a distortion shifts atoms by up to 0.07 Å, which is averaged out in the structure that is given.", "We don't give the energy above the hull, which is in doubt."]}, "run_times": {"this_property": ["r²SCAN single point with electric field gradients (11 atoms, 392 k-points, spin-polarised): 12 min on 16 vCPUs (Intel Xeon).", "r²SCAN single point with electric field gradients on a coarser k-mesh as a check (11 atoms, 200 k-points, spin-polarised): 6.3 min on 16 vCPUs (Intel Xeon).", "Together these used 4.9 vCPU-hours."]}}